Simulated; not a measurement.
{"property": "XPS core-level shifts at a defect", "host": "anatase TiO₂", "formula": "TiO2", "space_group": "I4_1/amd", "defect": "an interstitial H next to an interstitial H", "symbol": "H_i–H_i(+2)", "charge": 2, "series": ["Core-level shifts of the host's atoms around an interstitial guest next to an interstitial H in anatase TiO₂"], "method": "Every value is calculated by DFT, and not measured, in the plane-wave PAW program VASP 6.6.1. The cell has 162 sites, on a lattice from r²SCAN in our DFT code, with one mean-value k-point, a cutoff of 410 eV and the PAW files H, O and Ti_sv. The start is the lowest state of this charge in an earlier search of many sites, shapes and spins, in r²SCAN and HSE06. Its relaxation is in the meta-GGA r²SCAN, as a closed shell. That state's bonds, charges and core levels are used to choose at most three atoms, within 5.5 Å of the defect. On that structure, r²SCAN, the screened hybrid HSE06 and the GGA PBEsol give each one's binding energy as the difference of two total energies (ΔSCF), without and with a whole core hole. Its electron leaves the cell, the valence electrons relax, and the atoms and the other core electrons are held. The hole has no spin, and there is no spin–orbit coupling. Such an energy holds a constant of the PAW file, so only its shift is given, from a reference in the same supercell. Our own code aligns each cell with the perfect one by its far atoms' core levels, and takes out the potential of a charged defect's images, as Kumagai and Oba's point charges (Phys. Rev. B 89, 195205) in the crystal's calculated static permittivity. Bader charges are from critic2, with the smooth valence density summed in the whole density's basins, so they can differ from all-electron ones. The warm-ups start from neutral atoms' density, which in a charged cell draws a harmless warning from VASP's mixer (BRMIX).", "definitions": "A positive shift is to a higher binding energy. It's that between two peaks of one sample, with one Fermi level, in the limit of few defects. A defect that moves the Fermi level also moves all the peaks together, which isn't counted. A charged defect's own potential is counted, with no screening by free carriers or by a nearby defect of the other sign. The initial-state part is from the Kohn–Sham core level in the ground state, and the screening part is the rest, which is negative where the electrons screen the hole better than at the reference. The final state is the one that an SCF with a closed shell reached, and there are no satellites, widths or intensities. Few atoms lie beside a dilute defect, so a shift doesn't show that its peak could be seen. A small v is a vacancy.", "lab_check": "This method missed its lab check, whose mark was a mean miss of 25%. On 36 shifts of a host's atom with one or two known bonds changed, r²SCAN's mean miss was 0.63 eV, or 56% of the measured shifts' mean size (59% in HSE06 and 52% in PBEsol). Of the 34 that were measured at 0.3 eV or more, it gave 33 the right sign and 1 almost no shift, but it gave the smaller shift of Si–H in silicon the wrong sign. All are lines of O, C, Si, Ge or As, so no metal's line was checked, and none was measured at a lone defect in a bulk crystal. They are of the same bond at a surface, at an interface or in a film, where its strain, screening and charge differ. Our shift was too large in 13 of the 14 where our defect was charged (mostly O–H), and too small in 15 of the 22 where it was neutral. On 6 shifts between two forms of a guest, mostly in heavily doped or implanted samples, r²SCAN's mean miss was 2.55 eV (89%), with every sign right. Most of that miss is from two shifts in SiO₂ between forms of opposite charge, which it made about 2.5 times too large.", "known_error": "In our tests in r²SCAN, a cell about twice as large moved 35 shifts at 16 charged defects by a mean 0.02 eV (1.5% of their mean size) and at most 0.08, and 12 shifts at 6 neutral ones by a mean 0.04 eV (6%) and at most 0.15, at a deep defect in silicon. A cutoff of 600 eV with harder PAW files for the light elements moved 20 shifts by a mean 0.01 eV (0.7%). Like atoms' core levels in the perfect cells differ by up to 0.04 eV, and mostly by under 0.01, so a shift of under 0.1 eV means little. Searching 61 defects again, with three times the random moves, found a lower state at 7 of their 183 stable charges (4%).", "notes": ["H has no core level."], "lines": [{"line": "O 1s", "atom": "O3", "which": "an O that is bonded to H, and is on or near a site of its own, 1.0 Å from the nearest part of the defect", "neighbours_in_r²SCAN": "1 H at 0.98 Å and 3 Ti at 2.09 to 2.20 Å", "Bader_charge_in_r²SCAN_e": -1.33, "against": "the line of O in the perfect crystal", "shift_eV": {"r²SCAN": 1.9, "HSE06": 1.96, "PBEsol": 1.73}, "agreement_between_methods": "The three methods agree on the sign. They span 0.23 eV, or 12% of their mean size.", "parts_in_r²SCAN_eV": {"initial_state": 0.93, "screening": 0.97}, "alignment_and_images_included_in_r²SCAN_eV": 0.14, "reference_sites_in_r²SCAN": [{"neighbours": "3 Ti at 1.93 to 1.99 Å", "Bader_charge_e": -1.16}]}, {"line": "Ti 2p", "atom": "Ti16", "which": "of the Ti at and around the defect, the one with the largest initial-state shift, which is on or near a site of its own, 2.6 Å from the nearest part of the defect", "neighbours_in_r²SCAN": "6 O at 1.90 to 2.20 Å", "Bader_charge_in_r²SCAN_e": 2.33, "against": "the line of Ti in the perfect crystal", "shift_eV": {"r²SCAN": 0.21, "HSE06": 0.21, "PBEsol": 0.19}, "agreement_between_methods": "The three methods agree on the sign. They span 0.02 eV, or 10% of their mean size.", "parts_in_r²SCAN_eV": {"initial_state": 0.2, "screening": 0.01}, "alignment_and_images_included_in_r²SCAN_eV": 0.13, "reference_sites_in_r²SCAN": [{"neighbours": "6 O at 1.93 to 1.99 Å", "Bader_charge_e": 2.33}]}], "structure_in_r²SCAN": {"shape": "One H lies between the sites, with 1 O at 0.98 Å. One H lies between the sites, with 1 O at 0.98 Å. Those two atoms are 2.83 Å apart.", "largest_force_eV_per_Å": 0.03, "triplet_above_the_closed_shell_at_this_structure_and_k_point_eV": 2.9, "nearest_and_most_shifted_atoms": {"columns": "atom, x, y and z (Å from the defect's middle), Bader charge (e), and initial-state shift (eV; O 1s and Ti 2p) from its own site in the perfect crystal, or for one of the defect's own atoms from its reference", "rows": ["H1 -0.001 -0.346 1.374 +0.69 –", "H2 0.001 0.346 -1.374 +0.68 –", "O3 0.002 0.626 1.491 -1.33 +0.93", "O4 -0.002 -0.626 -1.491 -1.32 +0.93", "O5 -1.968 -0.948 0.792 -1.18 +0.09", "O6 1.969 0.948 -0.792 -1.18 +0.09", "O7 -1.974 0.951 -0.797 -1.18 +0.09", "O8 1.975 -0.951 0.797 -1.18 +0.09", "O9 0.005 -2.728 1.600 -1.18 +0.16", "O10 -0.005 2.729 -1.600 -1.18 +0.16", "Ti11 -2.035 0.979 1.177 +2.32 +0.02", "Ti12 2.035 -0.979 -1.176 +2.32 +0.02", "Ti13 -2.039 -0.974 -1.180 +2.32 +0.01", "Ti14 2.039 0.974 1.181 +2.32 +0.01", "Ti15 0.000 0.954 3.670 +2.33 +0.20", "Ti16 0.000 -0.955 -3.670 +2.33 +0.20", "O17 3.819 -0.961 -1.596 -1.15 +0.29", "O18 -3.819 0.961 1.597 -1.15 +0.30", "O19 -3.821 -0.960 -1.601 -1.15 +0.29", "O20 3.822 0.961 1.603 -1.15 +0.29", "O21 0.002 0.944 5.567 -1.14 +0.27", "O22 -0.001 -0.945 -5.567 -1.14 +0.27"]}, "primitive_cell_Å": ["-3.7775 0.0000 0.0000", "0.0000 -3.7775 0.0000", "1.8888 1.8888 4.7904"], "supercell_matrix": [[2, -1, 2], [1, -2, -2], [4, 1, 1]], "nearest_image_Å": 12.8}, "run_times": ["r²SCAN relaxation in VASP, with core levels and a triplet's single point (164 atoms): 1,435 s on 16 vCPUs (AMD EPYC).", "r²SCAN relaxation of the perfect cell in VASP, with core levels and Bader charges (162 atoms): 393 s on 16 vCPUs (AMD EPYC).", "r²SCAN single point in VASP, and its Bader charges in critic2, 2 runs (162 to 164 atoms): 267 to 346 s each on 16 vCPUs (AMD EPYC).", "r²SCAN single points without a core hole and with each, in VASP, from a semilocal warm-up, 3 runs (162 to 164 atoms): 614 to 1,707 s each on 16 vCPUs (AMD EPYC, Intel Xeon).", "HSE06 single point without a core hole, in VASP, from a semilocal warm-up, 2 runs (162 to 164 atoms): 1,443 to 2,964 s each on 16 vCPUs (AMD EPYC, Intel Xeon).", "HSE06 single point with a core hole, in VASP, from a semilocal warm-up, 4 runs (162 to 164 atoms): 1,610 to 3,602 s each on 16 vCPUs (AMD EPYC, Intel Xeon).", "PBEsol single points without a core hole and with each, in VASP, from a semilocal warm-up, 3 runs (162 to 164 atoms): 368 to 802 s each on 16 vCPUs (AMD EPYC).", "PBEsol single point without a core hole, in VASP, from a semilocal warm-up (162 atoms): 159 s on 16 vCPUs (AMD EPYC)."]}